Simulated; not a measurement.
{"formula": "PaCoAu", "space_group": "Cmcm", "property": "electric field gradients and quadrupole couplings", "method": {"name": "r²SCAN", "program": "dft", "known_error": "These runs use's own PAW data, which differ from the ground state's."}, "notes": ["The gradients are for atoms at rest. Vzz is the tensor's principal value of largest size. A coupling is the size of eQVzz/h, for the isotope's tabulated quadrupole moment Q (Stone, IAEA, INDC(NDS)-0833, 2021).", "Spin–orbit coupling is left out, which can move the gradients at and beside Pa and Au. In our tests it moved some heavy elements' by next to nothing, and Bi's in Bi₂Se₃ by over half.", "The remaining notes are on the crystal's structure and ground state.", "Few compounds of Pa have been made, so a missing competing phase is likelier than usual.", "r²SCAN puts the magnetic metals Cr, Fe and Co too low in energy beside many of their compounds, so one that has been made can seem unstable, most of all where that element is among its competing phases.", "DFT can miss strong correlation in the 5f bands of protactinium, so the real states at the Fermi level may be quite different."], "caution": "Some of these results are doubtful; see the notes after them.", "structure": {"cell": {"a": 3.515, "b": 16.831, "c": 3.683}, "sites": [["Pa", "4c", 0, 0.0952, 0.25], ["Co", "4c", 0, 0.4456, 0.25], ["Au", "4c", 0, 0.2895, 0.25]], "relaxed_in": "r²SCAN", "starting_structure": "a calculated one from the Alexandria database"}, "values": {"sites": {"Pa": {"Vzz_1e21_V_per_m2": null}, "Co": {"Vzz_1e21_V_per_m2": -7.96, "asymmetry": 0.73, "isotope": "59Co", "quadrupole_coupling_size_MHz": 80.9, "highest_NQR_line_MHz": 16.3}, "Au": {"Vzz_1e21_V_per_m2": -20.4, "asymmetry": 0.02, "Vzz_axis": "along b (towards a neighbouring Co)", "isotope": "197Au", "quadrupole_coupling_size_MHz": 270, "highest_NQR_line_MHz": 135}}}, "ground_state": {"method": "r²SCAN", "program": "dft", "energy_above_hull_meV_per_atom": 32, "magnetic_order": "none"}, "notes_on_the_results": {"notes": ["In 10²¹ V/m², Vzz comes out as −26.7 (asymmetry 0.10) at Pa. That isn't given as a value, since the f shell may be partly filled, and this calculation can't be relied on for which of its orbitals are filled.", "By Löwdin's projections in the DFT code, Au's d orbitals hold 9.58 electrons, and dxy + dx²−y² − (dxz + dyz)/2 − dz² is +0.03, with z along the axis of Vzz. These counts move charge from anions to cations, so they compare only between sites with like neighbours, and to about 0.03 electron. A positive imbalance makes Vzz more positive, but uneven p orbitals, which aren't counted, often outweigh it.", "The gradient at Au is less sure than the known error says. Those of linear gold(I) were 11 to 38% too small, and those of square-planar gold(III) up to 1.9 mm/s off, most of all where the measured one is near zero.", "At Co, a coarser mesh of k-points may change the gradient by up to a quarter, or by 0.04 × 10²¹ V/m² where it is small."]}, "run_times": {"this_property": ["r²SCAN single point with electric field gradients (6 atoms, 3,750 k-points): 2.9 min on 4 vCPUs (Intel Xeon).", "r²SCAN single point with electric field gradients on a coarser k-mesh as a check (6 atoms, 1,800 k-points): 1.8 min on 4 vCPUs (Intel Xeon).", "r²SCAN single point (6 atoms, 800 k-points): 29 s on 4 vCPUs (AMD EPYC).", "Together these used 21 vCPU-minutes."]}}